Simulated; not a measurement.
{"formula": "MgMnPt2", "space_group": "P4/mmm", "property": "magnetocrystalline anisotropy and orbital moments", "method": {"name": "r²SCAN with spin–orbit coupling, in the projected form, by second variation, summed by tetrahedra", "program": "dft", "known_error": "On 20 ferromagnetic metals in our tests, given their measured structures and orders, it had the measured easy direction for 16 and the anisotropy constant within a factor of two for 10, but another order can reverse its sign. r²SCAN has no unique form for spins that can tilt. On 60 random magnets with small cells, in the DFT code but with smearing, older PAW data and coarser k-meshes, the spin–orbit part in its multicollinear form, which we trust less, differed from the projected form's by a median of 21%, and had the other sign for 6. In the projected form, second variation came within 10% of self-consistent runs for 56 of the 58 of those that had both."}, "notes": ["In the calculated order, spins are opposed in all of the Mn–Mn pairs at 2.90 Å and in none at 4.10 Å. The real crystal's pattern can be another.", "With so heavy an element, second variation can be a third off a self-consistent result.", "The anisotropy is for 0 K, and includes the dipolar energy. We haven't tested the orbital moments against measurements.", "The remaining notes are on the crystal's structure and ground state.", "r²SCAN can give a metal moments that are too large, or that the real one lacks, and can choose the wrong order."], "structure": {"cell": {"a": 2.902, "c": 7.184}, "sites": [["Mg", "1a", 0, 0, 0], ["Mn", "1b", 0, 0, 0.5], ["Pt", "2h", 0.5, 0.5, 0.2542]], "relaxed_in": "r²SCAN", "starting_structure": "a calculated one from the Alexandria database"}, "values": {"anisotropy_constant_MJ_per_m3": -1.08, "anisotropy_energy_meV_per_magnetic_atom": -0.41, "easy_plane_at_right_angles_to": "c", "direction_is_clear_of_the_k_point_error": true, "orbital_moments_μB": {"spins along c": {"Mn": 0.028}, "spins along a": {"Mn": 0.015}}}, "ground_state": {"method": "r²SCAN", "program": "dft", "energy_above_hull_meV_per_atom": 16, "magnetic_order": "antiferromagnetic"}, "notes_on_the_results": {"notes": ["Spin–orbit coupling is added to the collinear state by second variation. In r²SCAN the spin moments within atomic spheres are Mn ±4.06 μB.", "The spins lie in the plane at right angles to c. Along c they cost 0.41 meV per magnetic atom more, so K = −1.08 MJ/m³, to within about 0.05 from the k-points and how they are summed.", "In meV per magnetic atom, the energy along a less that along c is made of −0.48 from spin–orbit coupling in second variation with smearing, +0.00 from removing the smearing and +0.08 from the dipolar fields between the atoms (without a sample's shape). Half the change in each element's spin–orbit energy is Mg +0.00, Mn −0.26, Pt −0.16. That splits what two elements cause together equally between them, and would add up to the first part if second order were exact.", "Orbital moments are means over a site's atoms, projected on orthogonalised (Löwdin) atomic orbitals, in second variation, and positive where parallel to the atom's spin.", "The dipolar part is summed over the spin density of the run without spin–orbit coupling. It leaves out each atom's field on itself, taking an atom to be all the points that lie nearest to it.", "In its projected form, r²SCAN sees the spin density only along the direction that is being tested, so a tilt of the spins away from that direction has no exchange field.", "The finest k-mesh has 11,664 points. The directions' energies are summed on it by tetrahedra, which have no smearing but converge more slowly with the k-mesh. The density, the spin and orbital moments and the elements' shares have a Gaussian smearing of 0.1 eV. The PAW data and the cutoff, of 627 eV, are the defaults of the DFT code."]}, "run_times": {"this_property": ["r²SCAN single point (8 atoms, 432 k-points, spin-polarised): 25 s on 4 vCPUs (Intel Xeon).", "NumPy and SciPy, dipolar sum over the spin density: 5 s on 4 vCPUs (Intel Xeon).", "r²SCAN single point with force-theorem magnetic anisotropy, continued from the converged state, 2 runs (8 atoms, 432 k-points, spin-polarised): 3.3 min (3,456-point k-mesh for the non-self-consistent bands) and 6.6 min (11,664-point k-mesh for the non-self-consistent bands) on 4 vCPUs (Intel Xeon).", "Together these used 41 vCPU-minutes."]}}